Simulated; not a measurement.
{"formula": "LaMn2GeP", "space_group": "I4mm", "property": "Bader charges", "method": {"name": "r²SCAN, with Bader's analysis of the density", "program": "our DFT code", "known_error": "In our tests on over 100 crystals, our DFT code's and VASP's mean charges of an element differed by 0.01 e in the median, and by about 0.3 e at most, in perchlorates, where our DFT code's match a calculation with all the electrons."}, "notes": ["A Bader charge is not an oxidation state: in a salt it's usually smaller, and in an alloy it also counts how the atoms share the space.", "Our own script averages the atoms' charges, and gives any maximum of the density on a bond between two like atoms of a non-metal or metalloid to those atoms.", "Electrons between the atoms, as in an electride, count as an atom's unless the density has a maximum there.", "The remaining notes are on the crystal's structure and ground state.", "r²SCAN can give a metal moments that are too large, or that the real one lacks, and can choose the wrong order.", "r²SCAN's large moments on Mn made several metals' volumes over 5% too large in our tests."], "values": {"mean_charges_e": {"La": 1.47, "Mn": 0.55, "Ge": -1.14, "P": -1.44}, "mean_basin_volumes_Å3": {"La": 22.0, "Mn": 13.3, "Ge": 22.5, "P": 22.4}}, "structure": {"cell": {"a": 4.088, "c": 11.198}, "sites": [["La", "2a", 0, 0, 0], ["Mn", "4b", 0, 0.5, 0.2453], ["Ge", "2a", 0, 0, 0.3758], ["P", "2a", 0, 0, 0.6254]], "relaxed_in": "r²SCAN", "starting_structure": "a calculated one from the Open Quantum Materials Database"}, "ground_state": {"method": "r²SCAN", "program": "our DFT code", "energy_above_hull_meV_per_atom": 36, "magnetic_order": "antiferromagnetic"}, "run_times": {"this_property": ["Our DFT code, r²SCAN single point with Bader charges (10 atoms, 432 k-points, spin-polarised): 47 s on 4 vCPUs (AMD EPYC)."]}}